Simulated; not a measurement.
{"formula": "CaCdSn2Se4", "space_group": "P2/m", "property": "point defect", "of": {"defect": "Cd vacancy"}, "method": {"name": "r²SCAN+rVV10 supercell at one k-point, searched from several starting structures in PBEsol, corrected for its size, and set against HSE06's band edges", "program": "VASP 6.6.1, with our DFT code for the band edges and the permittivity, and pydefect 0.10.1 for the correction", "known_error": "This sort of defect wasn't checked systematically, but donors' levels deeper than 0.1 eV were 0.4 eV from measured ones on average, and anion vacancies' 0.6 eV; formation energies were 0.5 eV off for Schottky and Frenkel pairs, nearly all in halides, and a like calculation of neutral oxygen vacancies was 0.8 eV off; those tests had no host whose gap r²SCAN closes."}, "notes": ["Charges from +2 to −2 were calculated, in a supercell of 48 atoms whose images lie 11.0 Å apart. There, at one mean-value k-point, away from Γ, VASP relaxed 26 defect structures with PBEsol, and then, with r²SCAN+rVV10, the best at each charge that the defect held. A relaxation stops, often at its first step in the second functional, once it is predicted to gain under 4 meV more in the first or 8 meV in the second, and that gain is counted. One that runs out of steps may have up to 50 meV left. The size correction (after Kumagai and Oba) uses a static permittivity of 91 to 124 by axis, from our DFT code's perturbation theory with r²SCAN. That functional gives this crystal next to no gap, so the permittivity is a rough one, from a coarse k-mesh that avoids the points of high symmetry, and with the response to a field in HSE06.", "At a charge of 0 or above, the vacancy's holes can bond the anions around it in many ways. So further starting structures brought those anions together, or moved one towards the empty site. The most promising new structures, if any, were also relaxed in r²SCAN+rVV10, and count where it finds them clearly lower. A still lower one isn't ruled out.", "The values leave out spin–orbit coupling."], "caution": "Some of these results are doubtful; see the notes after them.", "values": {"host_band_gap_eV": 0.27, "stable_charges": [0, -1, -2], "transition_levels": [{"charges": "0/-1", "above_valence_band_eV": 0.0, "below_conduction_band_eV": 0.27, "kind": "shallow acceptor"}, {"charges": "-1/-2", "above_valence_band_eV": 0.0, "below_conduction_band_eV": 0.27, "kind": "shallow acceptor"}], "formation_energy_with_fermi_level_at_valence_band_top_eV": {"0": -0.04, "-1": -0.04, "-2": -0.04}, "formation_energy_with_fermi_level_in_mid_gap_eV": -0.31, "growth_for_these_energies": {"favours_the_defect": "most", "chemical_potentials_from_elements_at_0_K_eV": {"Cd": -1.08}, "in_equilibrium_with": ["the phases into which the crystal would decompose, in its place", "solid CdSe from the Materials Project", "solid SnSe from the Materials Project", "solid SnSe₂ from the Materials Project"]}, "opposite_growth": {"chemical_potentials_from_elements_at_0_K_eV": {"Cd": -0.5}, "in_equilibrium_with": ["the phases into which the crystal would decompose, in its place", "elemental Sn", "solid CdSe from the Materials Project", "solid SnSe from the Materials Project"], "adds_to_formation_energy_eV": 0.58}}, "structure": {"cell": {"a": 7.232, "b": 4.174, "c": 7.271, "beta": 109.65}, "sites": [["Ca", "1a", 0, 0, 0], ["Cd", "1e", 0.5, 0.5, 0], ["Sn", "1f", 0, 0.5, 0.5], ["Sn", "1g", 0.5, 0, 0.5], ["Se", "2m", 0.2599, 0, 0.764], ["Se", "2n", 0.2494, 0.5, 0.2411]], "relaxed_in": "r²SCAN+rVV10", "starting_structure": "a calculated one from the Alexandria database"}, "ground_state": {"method": "r²SCAN+rVV10", "program": "our DFT code", "energy_above_hull_meV_per_atom": 81, "magnetic_order": "none"}, "notes_on_the_results": {"notes": ["Aligned by the mean electrostatic potential, HSE06's valence-band top lies 0.16 eV below r²SCAN+rVV10's, and its conduction-band bottom 0.14 eV above r²SCAN+rVV10's, whose bands overlap by 0.03 eV with the supercell's settings. Since its bands meet or nearly do, r²SCAN+rVV10's edges needn't be the same states as HSE06's, so whatever rests on them is rough. Unless it is said below, a deep level stays put while those edges move, so its depth changes by that edge's shift.", "The level (0/−1) is shallow: no deeper state of its hole was found by a search that began in PBEsol, and a hydrogen-like model with a calculated band mass of 0.33 free-electron masses binds it by under 0.01 eV. The level (−1/−2) is shallow: no deeper state of its hole was found by a search that began in PBEsol, and a hydrogen-like model with a calculated band mass of 0.33 free-electron masses binds it by under 0.01 eV.", "At a charge of −2, its 6 nearest Se (at first 2.88 to 2.91 Å away) move about 0.05 Å outwards.", "These energies put the crystal 81 meV per atom above its competing phases of other formulas, so it is taken as level with them, which narrows the chemical potentials' range or fixes them.", "With the Fermi level at the valence-band top, the formation energy is 0.69 eV at a charge of +2. By these runs that charge is never stable, and in a larger cell the defect may not keep it.", "No growth is in equilibrium with so unstable a crystal. Its own atoms' chemical potentials are on average 0.08 eV higher than those that are used, and one element's may be many times that, which would shift the formation energies, but not the levels. When neutral it costs about nothing, so it mixes freely with the host.", "With so narrow a gap in r²SCAN the bands are far from parabolic, so the band mass is rough, and so is a shallow level's depth.", "The remaining notes are on the crystal's structure and ground state.", "The ground state's bands, in r²SCAN+rVV10, touch or overlap only slightly, and that functional can close a real gap."]}, "run_times": {"this_property": ["Our DFT code, r²SCAN single point, 2 runs (8 atoms): 12 s (48 k-points) and 30 s (200 k-points) on 4 vCPUs (Intel Xeon).", "Our DFT code, r²SCAN single point with band energies, 2 runs (8 atoms, 120 k-points): 12 s (bands at 193 k-points) and 49 s (bands at 951 k-points) on 16 vCPUs.", "Our DFT code, r²SCAN single point with band energies, 2 runs (8 atoms): 22 s (120 k-points, bands at 10 k-points) and 24 s (96 k-points, bands at 4 k-points) on 4 vCPUs (Intel Xeon).", "Our DFT code, HSE06 single point with band energies, 2 runs (8 atoms, 80 k-points): 1.9 min (bands at 2 k-points) and 3.8 min (bands at 5 k-points) on 16 vCPUs.", "Our DFT code, r²SCAN DFPT permittivity and Born charges with their ground state (8 atoms, 48 k-points): 2.9 min on 16 vCPUs (Intel Xeon).", "Our DFT code, HSE06 DFPT permittivity and Born charges with their ground state (8 atoms, 48 k-points): 14 min on 32 vCPUs (Intel Xeon).", "Our DFT code, r²SCAN DFPT Γ-point phonons with their ground state (8 atoms, 48 k-points): 8.3 min on 16 vCPUs (Intel Xeon).", "pydefect, finite-size charge corrections, 21 runs: 2 to 4 s each on 4 vCPUs (AMD EPYC), summing to 61 s.", "Its runs, timed or not, include those on the perfect crystal, and any on an element, but not those behind its hull of competing phases."]}}